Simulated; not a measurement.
{"formula": "Sc13Ni2", "space_group": "P-1", "property": "electric field gradients and quadrupole couplings", "method": {"name": "r²SCAN", "program": "dft", "known_error": "In our tests on 74 crystals, none a known magnet or with a U, 83 quadrupole couplings lay typically 10% from the measured ones, but small ones can be far off, and in four salts with nearly degenerate d orbitals Fe's Mössbauer splittings were mostly 1.6 to 3 times too large."}, "notes": ["The gradients are those of the magnetic state, whose order, uneven filling of the orbitals or slight distortion can give a site a gradient or an asymmetry that the structure's symmetry forbids. An NQR line leaves out the hyperfine field of that order, which would split it.", "The remaining notes are on the crystal's structure and ground state.", "r²SCAN can give a metal moments that are too large, or that the real one lacks, and can choose the wrong order."], "caution": "Some of these results are doubtful; see the notes after them.", "values": {"sites": null}, "structure": {"cell": {"a": 6.089, "b": 7.562, "c": 8.319, "alpha": 63.94, "beta": 80.16, "gamma": 80.91}, "sites": [["Sc", "1a", 0, 0, 0], ["Sc", "2i", 0.0302, 0.2059, 0.3412], ["Sc", "2i", 0.1837, 0.6414, 0.3594], ["Sc", "2i", 0.2461, 0.5859, 0.0011], ["Sc", "2i", 0.2835, 0.353, 0.7651], ["Sc", "2i", 0.4443, 0.0582, 0.1565], ["Sc", "2i", 0.4899, 0.7676, 0.5694], ["Ni", "2i", 0.185, 0.0743, 0.6691]], "relaxed_in": "r²SCAN", "starting_structure": "a calculated one from the Alexandria database"}, "ground_state": {"method": "r²SCAN", "program": "dft", "energy_above_hull_meV_per_atom": 85, "magnetic_order": "antiferromagnetic", "kind_of_order_is_decided_in_this_method": false}, "notes_on_the_results": {"notes": ["The gradients are for atoms at rest. Vzz is the tensor's principal value of largest size, in 10²¹ V/m², and η its asymmetry. C_Q is the size of eQVzz/h, for ⁴⁵Sc, which has spin 7/2 and Q = −220 mb (Stone, IAEA, INDC(NDS)-0833, 2021). A site's number counts its element's sites in the structure's order. None is given as a value, since a gradient at Sc didn't settle.", "At Sc1, Vzz = −3.14 towards a neighbouring Ni and η = 0.77, so ⁴⁵Sc has C_Q = 16.7 MHz and its highest NQR line at 3.35 MHz. A coarser mesh of k-points changes it by 14%.", "At Sc2, Vzz = +2.73 at 72° to its shortest bond (to Ni) and η = 0.27, so ⁴⁵Sc has C_Q = 14.5 MHz and its highest NQR line at 3.09 MHz. A coarser mesh of k-points changes it by 12%.", "At Sc3, Vzz = −1.48 at 30° to its shortest bond (to Ni) and η = 0.65, so ⁴⁵Sc has C_Q = 7.87 MHz and its highest NQR line at 1.61 MHz. A coarser mesh of k-points changes it by 23%.", "The gradient at Sc4 didn't settle, since its Vzz of about +0.91 changes by 0.23 on a coarser mesh of k-points.", "The gradient at Sc5 didn't settle, since its Vzz of about −1.70 changes by 0.49 on a coarser mesh of k-points.", "At Sc6, Vzz = −2.79 at 19° to its shortest bond (to Ni) and η = 0.41, so ⁴⁵Sc has C_Q = 14.9 MHz and its highest NQR line at 3.13 MHz. A coarser mesh of k-points changes it by 22%.", "The gradient at Sc7 didn't settle, since its Vzz of about −1.56 changes by 0.44 on a coarser mesh of k-points.", "Vzz at other sites: Ni −3.55 (with η = 0.80, so of unsure sign).", "At another element's site that isn't called unsure, a coarser mesh of k-points may change the gradient by up to a quarter, or by 0.04 × 10²¹ V/m² where it is small.", "The remaining notes are on the crystal's structure and ground state.", "The magnetic order is undecided, since the lowest states are too close to rank with confidence."]}, "run_times": {"this_property": ["r²SCAN single point with electric field gradients, with its SCF unconverged, 3 runs (30 atoms, 175 k-points, spin-polarised): 29 min to 2.4 h each on 16 vCPUs, summing to 4.2 h.", "r²SCAN single point with electric field gradients, 3 runs (30 atoms, spin-polarised): from 34 min (80 k-points) to 88 min (175 k-points) on 32 vCPUs (Intel Xeon), summing to 2.7 h.", "r²SCAN single point with electric field gradients (30 atoms, 80 k-points, spin-polarised): 21 min on 16 vCPUs (Intel Xeon).", "Together these used 161 vCPU-hours."]}}